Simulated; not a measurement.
{"formula": "CsPb2MnCl8", "space_group": "P-1", "property": "refractive index and optical absorption", "method": {"name": "r²SCAN+U+rVV10 by independent particles, moved to HSE06's gap, without excitons, local fields, phonons or spin–orbit coupling", "program": "dft", "known_error": "We have no test on magnets, and in our tests on 54 other crystals with direct gaps over 1.2 eV, it missed the refractive index measured below the gap by 3% on average."}, "notes": ["In a magnet one shift for all transitions is crude, and those within an ion's own shell, which colour many such crystals, are missing. If p, d or f levels of Pb form a band edge, spin–orbit coupling mixes them, which can brighten a weak or forbidden transition, though not one that parity forbids, and can shrink the spread between polarisations.", "The onsets share the error of HSE06's gap. In our tests on 44 magnetic insulators of 3d metals, HSE06 missed the measured gap, mostly an edge of absorption, by 0.7 eV on average, and was usually too wide.", "The remaining notes are on the crystal's structure and ground state.", "In our tests on five chlorides and bromides, the gap in r²SCAN with a U was up to 1.5 eV too narrow.", "r²SCAN+U+rVV10 can choose the wrong magnetic order, or give one to a crystal that really has none."], "values": {"refractive_index_at_long_wavelengths": 1.94, "electronic_permittivity": 3.77, "refractive_index_at_589_nm": 2.04, "refractive_index_at_589_nm_by_polarisation": {"at 24° from c": 1.94, "at 45° from b": 2.06, "along a": 2.11}, "birefringence_at_long_wavelengths": 0.103, "birefringence_at_589_nm": 0.168, "abbe_number": null, "onset_of_direct_absorption_at_1_per_μm_eV": 2.37, "onset_above_band_gap_eV": 0.32, "onset_of_direct_absorption_at_10_per_μm_eV": 4.53, "direct_absorption_at_589_nm_per_μm": 0, "efficiency_of_an_ideal_solar_cell_0.5_μm_thick_by_direct_absorption_percent": 11.5}, "structure": {"cell": {"a": 6.544, "b": 6.564, "c": 8.525, "alpha": 110.08, "beta": 89.42, "gamma": 91.87}, "sites": [["Cs", "1a", 0, 0, 0], ["Pb", "2i", 0.4567, 0.4471, 0.7397], ["Mn", "1g", 0, 0.5, 0.5], ["Cl", "2i", 0.0379, 0.4129, 0.7765], ["Cl", "2i", 0.2439, 0.2487, 0.3791], ["Cl", "2i", 0.2507, 0.7695, 0.5997], ["Cl", "2i", 0.4858, 0.7779, 0.041]], "relaxed_in": "r²SCAN+U+rVV10 (U = 1.7 eV on Mn)", "starting_structure": "a calculated one from the Alexandria database"}, "ground_state": {"method": "r²SCAN+U+rVV10", "program": "dft", "energy_above_hull_meV_per_atom": 40, "magnetic_order": "antiferromagnetic"}, "notes_on_the_results": {"notes": ["Every transition is moved up by 1.05 eV, which makes the least direct gap 2.11 eV, as in HSE06. The band gap in HSE06 is 2.05 eV, and without phonons nothing is absorbed between the two.", "The transition across r²SCAN+U+rVV10's least direct gap is forbidden or nearly so: its Kane energy 2|p|²/m is under 0.01 eV. No transition at that point up to 3.0 eV higher has a mean Kane energy of 1 eV.", "Some polarisation reaches 1 per μm at 2.31 eV, and at 4.65 eV all of them do, a spread of 2.34 eV. The first polarisation lies at 51° from b and the last at 21° from c, 79° apart. In between, the strongest absorption falls back to 1.5 per μm, at 2.62 eV.", "Up to 9 eV, the mean ε₂, smoothed by 0.1 eV, has peaks of 0.95 at 3.0 eV, 0.72 at 3.6 eV, 1.5 at 4.6 eV and 7.2 at 7.1 eV.", "The mean index rises by 0.0746 from 656 to 486 nm, for an Abbe number of 13.9, which doesn't count, since the crystal absorbs at or near those wavelengths.", "Sunlight (AM1.5G) offers 13.5 mA/cm² above the band gap of 2.05 eV, of which a film 500 nm thick on a mirror, with no reflection at its front, absorbs 7.2 by direct transitions. With only the radiative loss of a perfect absorber with that gap, a film's efficiency would be 11.5%."]}, "run_times": {"this_property": ["HSE06 single point with band energies (24 atoms, 12 k-points, bands at 6 k-points, spin-polarised): 49 s on 32 vCPUs (Intel Xeon).", "r²SCAN+U+rVV10 single point with independent-particle optics (24 atoms, 60 k-points, 239 bands, k·p interpolation between the k-points, spin-polarised): 3.9 min on 16 vCPUs (Intel Xeon).", "r²SCAN+U+rVV10 single point with independent-particle optics (24 atoms, 60 k-points, 1 k-point for the optics, 48 empty bands, spin-polarised): 2.3 min on 16 vCPUs (Intel Xeon).", "Together these used 2.1 vCPU-hours."]}}